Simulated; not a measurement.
{"material": "HfOs on 3C-SiC(001)", "family": "contacts to silicon carbide", "design": {"semiconductor": "3C-SiC", "face": "(001)", "contact": "HfOs"}, "name": "HfOs on 3C-SiC(001)", "semiconductor": "3C-SiC", "semiconductor_face": "(001)", "contact": "HfOs", "contact_structure": "relaxed from COD 1523505", "contact_space_group": "Pm-3m", "spin": "none, so any magnetic order is left out", "terminating_element": null, "segregated_element": null, "method": "Periodic cells of alternating semiconductor and contact, each with two interfaces and its own orientation of the contact, which takes the strain. The learned potential PET-MAD chose each cell's endings and arrangement. Our DFT code then relaxed all but the semiconductor's middle in r²SCAN (PAW, 480 eV). A barrier joins r²SCAN's Fermi level to the bulk's HSE06 band edges through the electrostatic potential in that middle, with spin–orbit coupling in the valence edge. It and the interface energy are means of the cell's two interfaces. The interface energy is against the bulk semiconductor and the strained contact, whose strain energy is the learned potential's, at the chemical potentials given, which are in the middle of any range that is left free, and against the pure element for any added atoms. That with no reservoir has each cell at the potentials that favour it least, of those that the two crystals allow. A relaxation has settled once its forces are under 0.12 eV/Å and the next step promises under 0.03 eV, or once they are under 0.35 eV/Å and two steps have gained under 0.03 eV.", "check_against_measurements": {"summary": "This method failed its comparison with measurements on such contacts. Against 8 published barriers of cleanly laid or reacted contacts on bare 6H-SiC, it was 0.39 eV off (root mean square), and 0.18 eV too high on average. Seven more, on oxygen-covered 3C-SiC, were 0.71 eV too low. Over all 15, the difference between two contacts was 0.51 eV off, which is worse than the 0.41 eV of predicting none, and had the right sign in only 12 of 23 pairs that differ by 0.2 eV or more. Most compounds, and interface energies, are unchecked. The calculated gaps are 0.11 to 0.14 eV under the measured ones in Hara's thesis (Kyoto University). So these values are this method's, and aren't known to be a real contact's.", "properties": {}}, "notes": ["with one cell, the barrier is that of the arrangement found, and another search could give a different one", "every interface is clean and at 0 K; the search lets the outer 3 to 4 Å of each crystal mix, which for a reactive metal can take up most or all of the contact, as that may be only 11 Å thick", "the search is short and can miss the lowest arrangement, and the barriers have no image lowering or band bending", "the k-mesh is shifted to leave out the zone's centre, so states at a band's very edge aren't sampled; a negative barrier means that the Fermi level lies in the band, and its size is rough", "VASP supplied the band edges' small steps from the k-mesh to the true extrema, and the spin–orbit shift"], "electron_barrier_eV": 0.46, "hole_barrier_eV": 1.76, "hse06_band_gap_eV": 2.22, "interface_energy_J_per_m2": 1.76, "interface_energy_with_no_reservoir_J_per_m2": 1.86, "values_are": "means over the cells", "cells_without_a_result": 0, "barrier_standard_error_eV": 0.34, "barrier_standard_error_is": "from the difference between a cell's two interfaces", "chemical_potentials_against_the_elements_eV": {"Si": -0.36, "C": -0.36, "Hf": -0.77, "Os": -0.77}, "cells": [{"contact_face": "(110)", "contact_strains_percent": [0.7, -5.1], "area_angstrom2": 56.9, "formula": "C52Hf24Os24Si54", "electron_barrier_eV": 0.46, "hole_barrier_eV": 1.76, "interface_energy_J_per_m2": 1.76, "rough_electron_barriers_at_the_semiconductors_upper_and_lower_faces_from_the_field_in_its_middle_eV": [0.12, 0.81], "k_mesh": [4, 4, 1], "largest_force_eV_per_angstrom": 0.129, "relaxation_settled": true, "thickest_mixed_layer_angstrom": 0.0, "contact_atoms": 48, "contact_atoms_over_3.6_angstrom_from_the_semiconductors": 32, "structure_from_the_learned_potential": {"lattice_angstrom": [[6.157, 0.0, 0.0], [0.0, 9.236, 0.0], [-1.544, 0.971, 33.667]], "species": ["Hf", "Hf", "Os", "Os", "Os", "Os", "Hf", "Hf", "Os", "Os", "Hf", "Hf", "Hf", "Hf", "Os", "Os", "C", "C", "C", "C", "Si", "Si", "Si", "Si", "Si", "Si", "C", "C", "C", "C", "C", "C", "Si", "Si", "Si", "Si", "Si", "Si", "C", "C", "C", "C", "C", "C", "Si", "Si", "Si", "Si", "Si", "Si", "C", "C", "C", "C", "C", "C", "Si", "Si", "Si", "Si", "Si", "Si", "C", "C", "C", "C", "C", "C", "Si", "Si", "Si", "Si", "Si", "Si", "C", "C", "C", "C", "C", "C", "Si", "Si", "Si", "Si", "Si", "Si", "C", "C", "C", "C", "C", "C", "Si", "Si", "Si", "Si", "Si", "Si", "C", "C", "C", "C", "C", "C", "Si", "Si", "Si", "Si", "Si", "Si", "C", "C", "C", "C", "C", "C", "Si", "Si", "Si", "Si", "Si", "Si", "Hf", "Hf", "Os", "Os", "Hf", "Hf", "Os", "Os", "Os", "Os", "Os", "Os", "Hf", "Hf", "Hf", "Hf", "Os", "Os", "Os", "Os", "Hf", "Hf", "Hf", "Hf", "Os", "Os", "Os", "Os", "Hf", "Hf", "Hf", "Hf"], "cartesian_positions_angstrom": [[0.007, 0.001, -12.961], [3.085, 0.001, -12.961], [1.542, 2.277, -12.976], [4.621, 2.277, -12.976], [1.542, 6.962, -12.978], [4.621, 6.962, -12.978], [0.003, 4.621, -12.94], [3.081, 4.621, -12.94], [4.62, 4.621, -10.694], [1.542, 4.621, -10.694], [0.002, 2.264, -10.644], [3.08, 2.264, -10.644], [3.081, 6.977, -10.644], [0.003, 6.977, -10.644], [4.615, 0.002, -10.396], [1.536, 0.002, -10.396], [1.54, 6.094, -9.195], [4.619, 6.094, -9.195], [1.54, 3.148, -9.195], [4.619, 3.148, -9.195], [3.078, 9.238, -8.381], [-0.0, 9.238, -8.381], [0.001, 6.132, -8.085], [3.08, 6.132, -8.085], [3.08, 3.11, -8.086], [0.001, 3.109, -8.086], [3.078, 1.502, -7.117], [-0.001, 7.739, -7.118], [-0.001, 1.502, -7.116], [3.078, 7.739, -7.117], [3.078, 4.621, -7.006], [0.0, 4.62, -7.006], [4.617, 1.508, -6.018], [4.618, 7.732, -6.018], [1.539, 1.507, -6.018], [1.538, 7.733, -6.019], [4.618, 4.62, -5.939], [1.539, 4.62, -5.938], [1.539, 3.058, -4.903], [1.539, 6.181, -4.904], [1.539, 0.002, -4.899], [4.618, 3.059, -4.903], [4.617, 6.18, -4.904], [4.617, 0.002, -4.9], [3.079, 0.0, -3.81], [3.079, 3.079, -3.81], [3.079, 6.157, -3.81], [6.157, 0.0, -3.81], [6.157, 3.079, -3.81], [6.157, 6.157, -3.81], [3.079, 1.539, -2.721], [3.079, 4.618, -2.721], [3.079, 7.696, -2.721], [6.157, 1.539, -2.721], [6.157, 4.618, -2.721], [6.157, 7.696, -2.721], [4.618, 7.696, -1.633], [4.618, 1.539, -1.633], [4.618, 4.618, -1.633], [1.539, 7.696, -1.633], [1.539, 1.539, -1.633], [1.539, 4.618, -1.633], [4.618, 0.0, -0.544], [4.618, 3.079, -0.544], [4.618, 6.157, -0.544], [1.539, 0.0, -0.544], [1.539, 3.079, -0.544], [1.539, 6.157, -0.544], [0.0, 6.157, 0.544], [0.0, 0.0, 0.544], [0.0, 3.079, 0.544], [3.079, 6.157, 0.544], [3.079, 0.0, 0.544], [3.079, 3.079, 0.544], [0.0, 7.696, 1.633], [0.0, 1.539, 1.633], [0.0, 4.618, 1.633], [3.079, 7.696, 1.633], [3.079, 1.539, 1.633], [3.079, 4.618, 1.633], [1.539, 4.618, 2.721], [1.539, 7.696, 2.721], [1.539, 1.539, 2.721], [4.618, 4.618, 2.721], [4.618, 7.696, 2.721], [4.618, 1.539, 2.721], [1.539, 6.157, 3.81], [1.539, 0.0, 3.81], [1.539, 3.079, 3.81], [4.618, 6.157, 3.81], [4.618, 0.0, 3.81], [4.618, 3.079, 3.81], [3.079, 3.086, 4.902], [3.079, 6.145, 4.897], [3.079, 0.001, 4.886], [6.158, 3.086, 4.902], [6.158, 6.144, 4.897], [6.158, 0.002, 4.886], [3.079, 7.684, 5.97], [6.157, 1.543, 5.977], [6.157, 7.684, 5.968], [3.079, 1.542, 5.976], [3.079, 4.621, 6.035], [6.157, 4.62, 6.036], [1.539, 7.694, 7.038], [4.618, 7.694, 7.038], [1.54, 1.541, 7.054], [4.618, 1.54, 7.055], [4.618, 4.613, 7.14], [1.54, 4.613, 7.14], [1.54, -0.007, 8.104], [4.618, -0.008, 8.105], [4.618, 3.041, 8.196], [1.54, 3.041, 8.196], [4.618, 6.179, 8.226], [1.54, 6.178, 8.226], [0.001, 9.112, 9.189], [3.079, 9.112, 9.189], [6.158, 6.573, 9.247], [3.079, 6.573, 9.247], [3.079, 2.904, 9.307], [6.158, 2.904, 9.307], [1.539, 1.053, 11.311], [4.618, 1.053, 11.311], [6.156, 7.89, 11.319], [3.078, 7.89, 11.319], [1.54, 5.487, 11.369], [4.619, 5.487, 11.369], [3.079, 3.294, 11.588], [6.158, 3.294, 11.588], [3.079, 0.956, 13.68], [6.158, 0.956, 13.68], [3.079, 5.602, 13.706], [6.158, 5.602, 13.706], [1.54, 7.903, 13.677], [4.618, 7.903, 13.677], [1.541, 3.27, 13.806], [4.619, 3.27, 13.806], [-0.0, 3.277, 16.084], [-0.0, 7.898, 16.042], [3.078, 3.277, 16.084], [3.078, 7.898, 16.042], [4.619, 0.951, 16.051], [4.619, 5.607, 16.055], [1.54, 0.951, 16.051], [1.54, 5.607, 16.055], [-0.001, 0.97, 18.374], [-0.001, 5.591, 18.374], [3.078, 0.97, 18.374], [3.078, 5.591, 18.374], [4.618, 7.898, 18.378], [4.618, 3.282, 18.384], [1.539, 7.898, 18.378], [1.539, 3.282, 18.384]]}, "structure_relaxed_in_r2scan": {"lattice_angstrom": [[6.157, 0.0, 0.0], [0.0, 9.236, 0.0], [-1.539, 0.77, 33.735]], "species": ["Hf", "Hf", "Os", "Os", "Os", "Os", "Hf", "Hf", "Os", "Os", "Hf", "Hf", "Hf", "Hf", "Os", "Os", "C", "C", "C", "C", "Si", "Si", "Si", "Si", "Si", "Si", "C", "C", "C", "C", "C", "C", "Si", "Si", "Si", "Si", "Si", "Si", "C", "C", "C", "C", "C", "C", "Si", "Si", "Si", "Si", "Si", "Si", "C", "C", "C", "C", "C", "C", "Si", "Si", "Si", "Si", "Si", "Si", "C", "C", "C", "C", "C", "C", "Si", "Si", "Si", "Si", "Si", "Si", "C", "C", "C", "C", "C", "C", "Si", "Si", "Si", "Si", "Si", "Si", "C", "C", "C", "C", "C", "C", "Si", "Si", "Si", "Si", "Si", "Si", "C", "C", "C", "C", "C", "C", "Si", "Si", "Si", "Si", "Si", "Si", "C", "C", "C", "C", "C", "C", "Si", "Si", "Si", "Si", "Si", "Si", "Hf", "Hf", "Os", "Os", "Hf", "Hf", "Os", "Os", "Os", "Os", "Os", "Os", "Hf", "Hf", "Hf", "Hf", "Os", "Os", "Os", "Os", "Hf", "Hf", "Hf", "Hf", "Os", "Os", "Os", "Os", "Hf", "Hf", "Hf", "Hf"], "cartesian_positions_angstrom": [[-0.0, 0.013, -12.964], [3.078, 0.013, -12.964], [1.539, 2.288, -13.022], [4.618, 2.288, -13.022], [1.539, 6.978, -13.016], [4.618, 6.978, -13.016], [-0.0, 4.637, -13.007], [3.078, 4.637, -13.007], [4.618, 4.627, -10.843], [1.539, 4.627, -10.843], [-0.0, 2.342, -10.681], [3.078, 2.342, -10.681], [3.078, 6.926, -10.663], [-0.0, 6.926, -10.663], [4.618, 0.026, -10.389], [1.539, 0.026, -10.389], [1.539, 6.146, -9.205], [4.618, 6.146, -9.205], [1.539, 3.096, -9.205], [4.618, 3.096, -9.205], [3.079, 9.237, -8.338], [0.0, 9.237, -8.338], [0.0, 6.131, -8.101], [3.079, 6.13, -8.101], [3.079, 3.104, -8.102], [0.0, 3.104, -8.102], [3.079, 1.509, -7.108], [0.0, 7.728, -7.11], [-0.0, 1.509, -7.11], [3.078, 7.728, -7.111], [3.079, 4.617, -7.016], [0.0, 4.618, -7.016], [4.618, 1.51, -6.013], [4.618, 7.726, -6.016], [1.539, 1.51, -6.014], [1.54, 7.726, -6.015], [4.618, 4.618, -5.949], [1.539, 4.618, -5.949], [1.539, 3.061, -4.899], [1.539, 6.175, -4.9], [1.539, -0.0, -4.895], [4.618, 3.061, -4.9], [4.618, 6.176, -4.9], [4.618, -0.001, -4.895], [3.079, 0.0, -3.81], [3.079, 3.079, -3.81], [3.079, 6.157, -3.81], [6.157, 0.0, -3.81], [6.157, 3.079, -3.81], [6.157, 6.157, -3.81], [3.079, 1.539, -2.721], [3.079, 4.618, -2.721], [3.079, 7.696, -2.721], [6.157, 1.539, -2.721], [6.157, 4.618, -2.721], [6.157, 7.696, -2.721], [4.618, 7.696, -1.633], [4.618, 1.539, -1.633], [4.618, 4.618, -1.633], [1.539, 7.696, -1.633], [1.539, 1.539, -1.633], [1.539, 4.618, -1.633], [4.618, 0.0, -0.544], [4.618, 3.079, -0.544], [4.618, 6.157, -0.544], [1.539, 0.0, -0.544], [1.539, 3.079, -0.544], [1.539, 6.157, -0.544], [0.0, 6.157, 0.544], [0.0, 0.0, 0.544], [0.0, 3.079, 0.544], [3.079, 6.157, 0.544], [3.079, 0.0, 0.544], [3.079, 3.079, 0.544], [0.0, 7.696, 1.633], [0.0, 1.539, 1.633], [0.0, 4.618, 1.633], [3.079, 7.696, 1.633], [3.079, 1.539, 1.633], [3.079, 4.618, 1.633], [1.539, 4.618, 2.721], [1.539, 7.696, 2.721], [1.539, 1.539, 2.721], [4.618, 4.618, 2.721], [4.618, 7.696, 2.721], [4.618, 1.539, 2.721], [1.539, 6.157, 3.81], [1.539, 0.0, 3.81], [1.539, 3.079, 3.81], [4.618, 6.157, 3.81], [4.618, 0.0, 3.81], [4.618, 3.079, 3.81], [3.079, 3.075, 4.903], [3.079, 6.155, 4.897], [3.079, 0.008, 4.896], [6.157, 3.075, 4.904], [6.157, 6.156, 4.897], [6.157, 0.008, 4.896], [3.079, 7.699, 5.973], [6.158, 1.541, 6.005], [6.157, 7.699, 5.974], [3.078, 1.541, 6.006], [3.078, 4.616, 5.999], [6.158, 4.617, 5.999], [1.54, 7.697, 7.051], [4.618, 7.697, 7.051], [1.539, 1.546, 7.098], [4.618, 1.546, 7.096], [4.618, 4.62, 7.093], [1.539, 4.62, 7.094], [1.539, 0.003, 8.15], [4.618, 0.004, 8.15], [4.618, 3.084, 8.196], [1.539, 3.084, 8.196], [4.618, 6.154, 8.167], [1.539, 6.155, 8.168], [-0.0, 8.891, 9.196], [3.079, 8.891, 9.196], [6.157, 6.538, 9.198], [3.079, 6.538, 9.198], [3.079, 3.08, 9.304], [6.157, 3.08, 9.304], [1.539, 0.852, 11.371], [4.618, 0.852, 11.371], [6.157, 7.696, 11.409], [3.078, 7.696, 11.409], [1.539, 5.336, 11.368], [4.618, 5.336, 11.368], [3.078, 3.096, 11.568], [6.157, 3.096, 11.568], [3.078, 0.786, 13.712], [6.157, 0.786, 13.712], [3.078, 5.407, 13.709], [6.157, 5.407, 13.709], [1.539, 7.714, 13.705], [4.618, 7.714, 13.705], [1.539, 3.097, 13.818], [4.618, 3.097, 13.818], [0.0, 3.094, 16.103], [0.0, 7.718, 16.058], [3.079, 3.094, 16.103], [3.079, 7.718, 16.058], [4.618, 0.771, 16.077], [4.618, 5.424, 16.063], [1.539, 0.771, 16.077], [1.539, 5.424, 16.063], [0.0, 0.786, 18.414], [0.0, 5.407, 18.363], [3.079, 0.786, 18.414], [3.079, 5.407, 18.363], [4.618, 7.719, 18.41], [4.618, 3.092, 18.42], [1.539, 7.719, 18.41], [1.539, 3.092, 18.42]]}}], "notes_on_the_results": {"notes": ["the search could add or remove atoms at the chemical potentials given, as if from a reservoir, and the interface energy includes what that gained; had the two crystals been their only source, with pure elements left over, the same cells would give 1.86 J/m², or less if those elements reacted in turn"]}, "run_times": ["structure search with the learned potential PET-MAD, 4 runs (116 to 154 atoms): 663 to 1,080 s each on 16 vCPUs (AMD EPYC).", "r²SCAN relaxation in our DFT code (154 atoms): 484 s on 16 vCPUs (Intel Xeon).", "r²SCAN single point in our DFT code (154 atoms): 867 s on 16 vCPUs (Intel Xeon)."]}